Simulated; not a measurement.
{"property": "formation energy and charge levels of a defect in a 2D semiconductor or insulator", "host": "monolayer InSe (GaSe type)", "formula": "InSe", "defect": "Pd on a site of In", "symbol": "Pd_In", "series": ["Atoms on a site of In, in monolayer InSe, with what is put in changing", "Monolayers with Pd on the site of a cation, with the host changing"], "method": "Plane-wave PAW DFT in our DFT code, on a free-standing monolayer that repeats only in its plane, with no symmetry and no vibrations. r²SCAN+rVV10 made 103 rough relaxations in a cell of 36 sites at one k-point, from different sites, remade bonds, random moves and net spins, and from the lowest neutral shapes among 120 relaxations in a learned potential. The search had no starts from the learned potential PET-MAD. In 3,051 other cases its starts gave a neutral form over 0.1 eV (4% of a typical gap) below the other first starts' in 1.0%, and such a form of another defect in 2.4%. That test covered only neutral states. r²SCAN+rVV10 relaxed the lowest few at each charge in the main cell of 144 sites at Γ, and HSE06, which has no dispersion here, relaxed the lowest few of those, and each charge's shape at the next. r²SCAN+rVV10 also tried HSE06's lowest. rev-vdW-DF2 relaxed only r²SCAN+rVV10's lowest, or failing that HSE06's. Each of these three functionals has its own lattice, which is held. Forces were brought under 0.025 eV/Å. The charges from −2 to +2 were tried. The screened hybrid is a single point on HSE06's structure. It is r²SCAN with a share of exact exchange that follows the sheet's calculated screening, from 14% at short range to 100% at long range. Spin–orbit coupling is only in the values that name it, which are single points with any moment along the normal. Each listed charge's lowest state in the main cell was tested by our DFT code's search for lower electronic states. A charged cell is corrected to a lone defect by our own form of the dielectric-slab correction (after Komsa and others, Phys. Rev. X 4, 031044), with r²SCAN+rVV10's static polarisabilities and the far atoms' potentials.", "lab_check_and_known_error": "This kind missed its lab check for levels, sites and ionisation energies, and passed it for the type of doping. The levels were measured by tunnelling in Mo and W dichalcogenides on substrates, while these sheets are free, and are themselves uncertain by 0.1 to 0.35 eV. With spin–orbit shifts added, HSE06's one-electron levels missed 21 measured depths by 0.30 eV on average (14% of the gap, against a mark of 10%), mostly by being shallower, and ordered 87% of clearly different pairs rightly. Its charge transition levels missed 12 by 0.29 eV (15%), the screened hybrid's by 0.27 (14%), and both ordered only 55% rightly. HSE06 had the measured type of doping in 24 of 26 cases, and the site, shape or spin in 10 of 14, some of them measured on thicker crystals, and two hosts' ionisation energies missed by 3% on average. Before doubtful measurements were set aside those were 25 of 29, 10 of 15 and, for three hosts, 6%. No formation energy was checked against a measurement. In r²SCAN+rVV10, and mostly in Mo and W dichalcogenides, a cell about twice as large moved formation energies and levels by 0.02 eV on average (under 1% of the mean energy or gap), though a shallow carrier's can move by 0.2. In that functional VASP repeated 49 formation energies to 0.02 eV on average (0.7% of their mean size), and 99 levels to under 0.01 eV (0.3% of the gap). In 59 cases from across this kind, a search with three times the starts found an HSE06 state that was over 0.1 eV lower (4% of a typical gap) at 10 of 195 charges, by up to 0.85 eV, though at none in a Mo or W dichalcogenide.", "definitions": "A defect counts as named while its guests stay near their sites and no other atom leaves its own by most of a bond. Other defects of the same atoms, such as swaps, weren't searched in full. Charge transition levels are thermodynamic, between the lowest shapes and spins found at each charge, and include the weakly screened energy of charging a sheet in vacuum. Of the band gaps, only the screened hybrid's and G₀W₀'s have that energy too, so a level just beyond another method's edge (a negative depth) can be inside a free sheet's gap. The screened hybrid's depths can be a few tenths of an eV too large, as its gap is mostly wider than G₀W₀'s and lacks spin–orbit coupling. A substrate or a dielectric would narrow the gap, and make donors and acceptors shallower. A carrier spreads over the cell if its mean weight on the outer half of the atoms is over 60% of that on all. A charge that is only such a carrier isn't counted, and a method that doesn't hold a charge has no value for its levels. A defect that is positive at mid-gap acts as a donor, and one that is negative as an acceptor, while a neutral one may still be a deep trap. There two charges are given where a level lies within 0.1 eV, and a neutral defect's spread carrier counts as given up. The screening length is 2π times the in-plane polarisability. One-electron levels are Kohn–Sham eigenvalues above that method's valence band, aligned by the far atoms with no charge correction. They're among the ten bands on either side of the last filled one, less those that spread over the cell. Without spin or spin–orbit coupling each holds two electrons. HSE06's solid reservoirs have r²SCAN+rVV10's cells, which are scaled to its own minimum unless they hold layers, chains or molecules. In a limit that is rich in one of the host's elements, the monolayer sets the other's, and no further compound is considered. A method in which the monolayer is unstable against its elements has no such limits. Heights count from the bent sheet, and nearest atoms are in Å from the defect's middle, with z along the normal. Moments are Hirshfeld's. A small v is a vacancy.", "notes": ["HSE06 suits metals poorly, so its formation energies that rest on metallic Pd are less sure, though the levels don't rest on that. In HSE06, r²SCAN+rVV10 and rev-vdW-DF2 that metal has a cohesion of about 3.0, 4.4 and 4.0 eV an atom.", "Pd_In(-2) is counted, in r²SCAN+rVV10 and the runs that start from it, with another shape. There: One Pd lies 0.09 Å outwards and 0.59 Å sideways from a site of In, with 3 Se at 2.53, 2.56 and 2.77 Å and 2 In at 2.59 and 2.87 Å.", "In r²SCAN+rVV10 the level to the charge +2 lies well inside the valence band, and isn't listed."], "host_values": {"lattice_constants_Å": {"HSE06": [4.039], "r²SCAN+rVV10": [4.007], "rev-vdW-DF2": [4.049]}, "bonds_in_HSE06_Å": {"In–Se": [2.65], "In–In": [2.8]}, "band_gap_eV": {"HSE06": 2.27, "screened hybrid": 3.18, "r²SCAN+rVV10": 2.07, "rev-vdW-DF2": 1.46, "r²SCAN+rVV10 with spin–orbit coupling": 2.05, "G₀W₀ from r²SCAN, on HSE06's structure": 3.02}, "valence_band_from_the_vacuum_eV": {"HSE06": -6.43, "screened hybrid": -6.95, "r²SCAN+rVV10": -6.27, "rev-vdW-DF2": -6.16, "r²SCAN+rVV10 with spin–orbit coupling": -6.24}, "static_screening_length_in_r²SCAN+rVV10_Å": 40.1, "carriers_trapped_by_the_perfect_sheet": {"about": "In the same cells and methods, the sheet with no defect was searched for a pair of holes or of electrons that traps itself, from joined atoms and broken bonds, and in HSE06 for a single carrier, from a few distortions. A positive depth means that they are lower trapped than in the band, and a negative one that the state is metastable. No barrier to trapping was calculated, and none of this was checked against a measurement.", "states": [{"carriers": "a hole", "structure_in_HSE06": "No bond is made or broken. The largest moment is 0.09 μB, on Se.", "transition": "(+1/0)", "above_the_valence_band_eV": {"HSE06": -0.24, "screened hybrid": 0.2}}, {"carriers": "two holes", "structure_in_HSE06": "One In lies 1.09 Å outwards from a site of In, with 3 Se at 2.52 Å. One In lies 1.09 Å outwards from a site of In, with 3 Se at 2.52 Å. Those two sites are 2.80 Å apart, one above the other.", "transition": "(+2/0)", "above_the_valence_band_eV": {"HSE06": -0.41, "screened hybrid": -0.05, "r²SCAN+rVV10": -0.74}}]}, "formation_energy_eV_per_formula_unit": {"HSE06": -1.29, "r²SCAN+rVV10": -1.2, "rev-vdW-DF2": -0.89}}, "formation_energy_when_neutral_eV": {"from fcc Pd and solid In (I4/mmm)": {"HSE06": 1.89, "r²SCAN+rVV10": 2.25, "rev-vdW-DF2": 1.95}, "on the two limits": "They are lower bounds, since a guest's own compounds with the host's elements may form first, which can raise them by several eV.", "In-rich, with Pd from fcc Pd": {"HSE06": 1.89, "r²SCAN+rVV10": 2.25, "rev-vdW-DF2": 1.95}, "Se-rich, with Pd from fcc Pd": {"HSE06": 0.6, "r²SCAN+rVV10": 1.05, "rev-vdW-DF2": 1.06}}, "charge_with_the_Fermi_level_at_mid_gap": {"HSE06": "0", "screened hybrid": "0", "r²SCAN+rVV10": "0", "rev-vdW-DF2": "0"}, "charges_stable_within_the_gap": {"HSE06": [1, 0, -1], "screened hybrid": [1, 0, -1]}, "charge_transition_levels": [{"transition": "(+1/0)", "from_the_vacuum_eV": {"HSE06": -6.08, "screened hybrid": -6.31, "r²SCAN+rVV10": -6.25, "rev-vdW-DF2": -6.17, "r²SCAN+rVV10 with spin–orbit coupling": -6.25}, "above_the_valence_band_eV": {"HSE06": 0.35, "screened hybrid": 0.64, "r²SCAN+rVV10": 0.02, "rev-vdW-DF2": -0.01, "r²SCAN+rVV10 with spin–orbit coupling": -0.01}, "below_the_conduction_band_eV": {"HSE06": 1.91, "screened hybrid": 2.54, "r²SCAN+rVV10": 2.05, "rev-vdW-DF2": 1.48, "r²SCAN+rVV10 with spin–orbit coupling": 2.06}}, {"transition": "(0/-1)", "from_the_vacuum_eV": {"HSE06": -5.07, "screened hybrid": -5.12, "r²SCAN+rVV10": -5.01, "rev-vdW-DF2": -5.08, "r²SCAN+rVV10 with spin–orbit coupling": -5.0}, "above_the_valence_band_eV": {"HSE06": 1.37, "screened hybrid": 1.83, "r²SCAN+rVV10": 1.26, "rev-vdW-DF2": 1.08, "r²SCAN+rVV10 with spin–orbit coupling": 1.24}, "below_the_conduction_band_eV": {"HSE06": 0.9, "screened hybrid": 1.35, "r²SCAN+rVV10": 0.81, "rev-vdW-DF2": 0.38, "r²SCAN+rVV10 with spin–orbit coupling": 0.81}}, {"transition": "(-1/-2)", "caution": "Some of these results are doubtful; see the notes after them.", "from_the_vacuum_eV": {"HSE06": -3.68, "screened hybrid": -3.71, "r²SCAN+rVV10": -3.69, "rev-vdW-DF2": -3.79, "r²SCAN+rVV10 with spin–orbit coupling": -3.69}, "above_the_valence_band_eV": {"HSE06": 2.76, "screened hybrid": 3.23, "r²SCAN+rVV10": 2.58, "rev-vdW-DF2": 2.37, "r²SCAN+rVV10 with spin–orbit coupling": 2.55}, "below_the_conduction_band_eV": {"HSE06": -0.49, "screened hybrid": -0.05, "r²SCAN+rVV10": -0.51, "rev-vdW-DF2": -0.91, "r²SCAN+rVV10 with spin–orbit coupling": -0.51}, "notes_on_the_results": {"caution": ["At the charge -2, r²SCAN+rVV10 has another shape or spin than HSE06, and rev-vdW-DF2 starts from that."]}}], "agreement_of_the_methods": "HSE06, r²SCAN+rVV10 and rev-vdW-DF2 agree on the sign of the formation energy from the elements, and span 0.36 eV, or 16% of the largest. HSE06, screened hybrid, r²SCAN+rVV10 and rev-vdW-DF2 agree on its charge at mid-gap. From the vacuum, the 4 functionals' (+1/0) levels span 0.23 eV, or 10% of HSE06's gap. From the vacuum, the 4 functionals' (0/-1) levels span 0.11 eV, or 5% of HSE06's gap. From the vacuum, the 4 functionals' (-1/-2) levels span 0.11 eV, or 5% of HSE06's gap.", "states": [{"charge": 1, "method": "HSE06", "net_spin_μB": 0, "structure": "One Se lies 0.21 Å inwards and 1.32 Å sideways from a site of In, with 1 Pd at 2.40 Å and 3 In at 2.69 and 3.01 (×2) Å. From it, that site's other neighbours are 2 Se at 3.76 Å. One Pd lies 0.97 Å outwards and 0.70 Å sideways from a site of In, with 3 Se at 2.39 Å. A site of Se is empty, and around it In–In is 4.39 Å, against 4.04 Å in the perfect sheet. Those two sites are 2.65 Å apart. The sheet bends by 0.3 Å across the cell.", "Bader_charges_e": ["Se -0.61", "Pd +0.17"], "one_electron_levels_in_the_gap_eV": {"HSE06": ["1.11: empty, 47% on Se, 36% on Pd, 18% on In"], "r²SCAN+rVV10 with spin–orbit coupling": ["0.68 (×2): empty", "1.97 (×2): empty"]}, "charge_correction_eV": 0.68, "nearest_atoms": ["Se 0.51 -0.29 1.14", "Pd -1.25 0.72 2.43", "Se -0.45 2.94 2.81", "Se -2.77 -1.08 2.81", "In -0.40 0.23 -1.34", "In 1.18 -3.22 1.05", "In 3.38 0.58 1.05", "In -4.68 0.30 1.59", "In -2.60 3.90 1.59", "Se 3.24 -4.13 2.47", "Se 5.20 -0.74 2.47", "Se -4.62 2.67 2.81", "Se 3.43 2.68 2.59", "Se -0.61 -4.31 2.59"], "next_states_found": [{"higher_by_eV": {"HSE06": 0.43}, "net_spin_μB": 2, "structure": "One Pd lies 0.06 Å outwards from a site of In, with 3 Se at 2.45 Å and 1 In at 2.86 Å."}, {"higher_by_eV": {"HSE06": 0.44}, "net_spin_μB": 0, "structure": "One Pd lies 0.29 Å outwards and 0.36 Å sideways from a site of In, with 3 Se at 2.39 Å and 1 In at 2.78 Å."}]}, {"charge": 0, "method": "HSE06", "net_spin_μB": 1, "structure": "One Pd lies 0.26 Å outwards and 0.26 Å sideways from a site of In, with 3 Se at 2.44 (×2) and 2.51 Å and 1 In at 2.67 Å.", "largest_moments_μB": ["Pd 0.50", "Se 0.23", "Se 0.07", "Se 0.07"], "Bader_charges_e": ["Pd -0.01"], "one_electron_levels_in_the_gap_eV": {"HSE06": ["0.03 (×2): up, filled, 65% on Se, 34% on In", "1.68: up, empty, 49% on Se, 31% on In, 21% on Pd", "0.04 (×2): down, filled, 64% on Se, 34% on In", "1.40: down, empty, 45% on Se, 44% on Pd, 12% on In", "1.79: down, empty, 48% on Se, 30% on In, 22% on Pd"], "r²SCAN+rVV10 with spin–orbit coupling": ["0.02 (×2): filled", "0.05 (×2): filled", "0.10: filled", "0.17: filled", "0.89: empty", "1.31: empty", "1.41: empty"]}, "nearest_atoms": ["Pd 0.00 0.00 1.74", "In -0.20 -0.11 -0.92", "Se -2.08 -1.21 2.46", "Se -0.38 2.30 2.44", "Se 1.80 -1.48 2.45", "In 3.84 -0.15 1.44", "In 1.79 3.41 1.44", "In -4.24 -0.06 1.46", "In -2.17 -3.65 1.46"], "next_states_found": [{"higher_by_eV": {"HSE06": 0.07}, "net_spin_μB": 1, "structure": "One Se lies 1.27 Å from the sheet's middle plane, with 1 Pd at 2.52 Å and 3 In at 2.69 and 2.81 (×2) Å. One Pd lies 0.94 Å outwards and 0.65 Å sideways from a site of In, with 3 Se at 2.44 (×2) and 2.52 Å. From it, that site's other neighbours are 1 In at 3.79 Å. A site of Se is empty, and around it In–In is 4.26 Å, against 4.04 Å in the perfect sheet. Those two sites are 2.65 Å apart. The sheet bends by 0.3 Å across the cell."}]}, {"charge": -1, "method": "HSE06", "net_spin_μB": 0, "structure": "One Pd lies 0.27 Å outwards from a site of In, with 3 Se at 2.48 and 2.50 (×2) Å and 1 In at 2.57 Å.", "Bader_charges_e": ["Pd -0.16"], "one_electron_levels_in_the_gap_eV": {"HSE06": ["0.03: up, filled, 63% on Se, 36% on In", "0.22 (×2): up, filled, 61% on Se, 34% on In, 5% on Pd", "0.66 (×2): up, filled, 50% on Se, 40% on Pd, 11% on In", "2.16: up, empty, 46% on Se, 30% on In, 24% on Pd", "0.03: down, filled, 63% on Se, 36% on In", "0.22 (×2): down, filled, 61% on Se, 34% on In, 5% on Pd", "0.66 (×2): down, filled, 50% on Se, 40% on Pd, 11% on In", "2.16: down, empty, 46% on Se, 30% on In, 24% on Pd"], "r²SCAN+rVV10 with spin–orbit coupling": ["0.03 (×2): filled", "0.22 (×2): filled", "0.26 (×2): filled", "0.86 (×2): filled", "0.93 (×2): filled", "1.74 (×2): empty"]}, "charge_correction_eV": 0.67, "nearest_atoms": ["Pd 0.00 0.00 1.81", "In 0.02 0.03 -0.76", "Se -0.01 2.38 2.49", "Se 2.06 -1.21 2.54", "Se -2.07 -1.20 2.57", "In -4.08 0.00 1.50", "In 4.07 0.00 1.48", "In -2.04 -3.54 1.51", "In 2.05 3.54 1.46", "In 2.03 -3.55 1.49", "In -2.07 3.55 1.47"], "next_states_found": [{"higher_by_eV": {"HSE06": 0.29}, "net_spin_μB": 2, "structure": "One Pd lies 0.24 Å outwards and 0.19 Å sideways from a site of In, with 3 Se at 2.52 Å and 1 In at 2.69 Å."}]}, {"charge": -2, "method": "HSE06", "net_spin_μB": 1, "structure": "One Pd lies 0.25 Å outwards from a site of In, with 3 Se at 2.58 (×2) and 2.59 Å and 1 In at 2.60 Å.", "largest_moments_μB": ["Pd 0.44", "In 0.16", "Se 0.06", "Se 0.06", "Se 0.06", "Se 0.06", "Se 0.05"], "Bader_charges_e": ["Pd -0.15"], "one_electron_levels_in_the_gap_eV": {"HSE06": ["0.07 (×2): up, filled, 61% on Se, 35% on In", "0.12: up, filled, 63% on Se, 36% on In", "0.27 (×2): up, filled, 61% on Se, 34% on In, 5% on Pd", "0.95 (×2): up, filled, 46% on Se, 44% on Pd, 10% on In", "1.38: up, filled, 49% on Se, 29% on In, 23% on Pd", "0.09 (×2): down, filled, 59% on Se, 34% on In, 6% on Pd", "0.14: down, filled, 63% on Se, 35% on In", "0.31 (×2): down, filled, 59% on Se, 33% on In, 8% on Pd", "1.09 (×2): down, filled, 46% on Pd, 44% on Se, 10% on In"], "r²SCAN+rVV10 with spin–orbit coupling": ["0.03: filled", "0.07 (×2): filled", "0.11 (×2): filled", "0.15: filled", "0.20: filled", "0.24 (×2): filled", "0.28 (×2): filled", "0.73: filled", "0.83: filled", "0.93: filled", "1.08: filled", "1.29: filled", "1.81: empty"]}, "charge_correction_eV": 2.73, "nearest_atoms": ["Pd 0.00 0.00 1.76", "In 0.01 0.02 -0.84", "Se 0.00 2.39 2.71", "Se 2.07 -1.20 2.73", "Se -2.07 -1.20 2.76", "In -3.96 -0.03 1.48", "In 3.97 -0.03 1.47", "In -2.01 -3.42 1.48", "In 1.96 3.46 1.46", "In 2.02 -3.43 1.47", "In -1.96 3.46 1.46"]}], "lowest_neutral_shapes_of_the_search": [{"method": "r²SCAN+rVV10, roughly, in the small cell", "above_the_lowest_eV": 0.0, "net_spin_μB": 1, "structure": "One Pd lies 0.26 Å outwards and 0.30 Å sideways from a site of In, with 3 Se at 2.42 (×2) and 2.51 Å and 1 In at 2.63 Å."}, {"method": "r²SCAN+rVV10, roughly, in the small cell", "above_the_lowest_eV": 0.03, "net_spin_μB": 1, "structure": "One Pd lies 0.25 Å outwards and 0.12 Å sideways from a site of In, with 3 Se at 2.45 Å and 1 In at 2.63 Å."}, {"method": "r²SCAN+rVV10, roughly, in the small cell", "above_the_lowest_eV": 0.44, "net_spin_μB": 1, "structure": "One Se lies 1.14 Å inwards and 0.38 Å sideways from a site of Se, with 3 In at 2.63 and 2.70 (×2) Å and 1 Pd at 2.79 Å. One Pd lies 0.48 Å inwards and 0.47 Å sideways from a site of In, with 1 In at 2.57 Å and 4 Se at 2.58 (×2), 2.60 and 2.79 Å. Around a taken site of In, Se–Se has closed from 4.01 to 3.43 Å. Those two sites are 4.67 Å apart."}], "run_times": ["r²SCAN+rVV10 single point in our DFT code (36 atoms): 12 s on 4 vCPUs (AMD EPYC).", "r²SCAN+rVV10 rough relaxations of the search, up to eight in turn, in our DFT code, 24 runs (36 atoms): 71 to 1,835 s each on 4 vCPUs (AMD EPYC 9755).", "relaxations with a learned potential, and not DFT (36 atoms): 2 s on one shared H100.", "r²SCAN+rVV10 single point in our DFT code, 6 runs (144 atoms): 79 to 343 s each on 16 vCPUs (AMD EPYC, AMD EPYC 9755).", "r²SCAN+rVV10 relaxation in our DFT code, 14 runs (144 atoms): 356 to 1,210 s each on 16 vCPUs (AMD EPYC 9755).", "HSE06 single point in our DFT code (144 atoms): 15 s on one H200.", "HSE06 relaxation in our DFT code, 16 runs (144 atoms): 16 to 50 s each on one H100.", "HSE06 search for a lower electronic state in our DFT code, 5 runs (144 atoms): 60 to 82 s each on one H100.", "r²SCAN+rVV10 search for a lower electronic state in our DFT code, 4 runs (144 atoms): 920 to 1,579 s each on 16 vCPUs (AMD EPYC 9755).", "screened hybrid single point in our DFT code (144 atoms): 53 s on one H200.", "screened hybrid single point with a search for a lower electronic state in our DFT code, 4 runs (144 atoms): 90 to 228 s each on one H100.", "rev-vdW-DF2 single point in our DFT code (144 atoms): 48 s on 16 vCPUs (AMD EPYC).", "rev-vdW-DF2 relaxation with a search for a lower electronic state in our DFT code, 4 runs (144 atoms): 230 to 896 s each on 16 vCPUs (AMD EPYC 9755).", "r²SCAN+rVV10 spin–orbit single point in our DFT code (144 atoms): 18 s on one H200.", "r²SCAN+rVV10 spin–orbit single point with a search for a lower electronic state in our DFT code, 4 runs (144 atoms): 29 to 58 s each on one H100.", "r²SCAN+rVV10 search for a lower electronic state in our DFT code, in which at least one calculation stopped for want of memory (144 atoms): 578 s on 16 vCPUs (AMD EPYC 9755).", "r²SCAN+rVV10 search for a lower electronic state in our DFT code (144 atoms): 28 s on one H100."]}